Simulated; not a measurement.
{"formula": "BaSi4O9", "space_group": "P321", "property": "point defect", "of": {"defect": "F on O's site", "site": ["O", "6g", 0.2586, 0.7406, 0.6759]}, "method": {"name": "r²SCAN supercell at one k-point, searched from several starting structures in PBEsol, corrected for its size, and set against HSE06's band edges", "program": "VASP 6.6.1, with our DFT code for the band edges and the permittivity, and pydefect 0.10.1 for the correction"}, "notes": ["The remaining notes are on the crystal's structure and ground state.", "The measured crystal that matches it was made under high pressure, and may be only metastable at normal pressure.", "A real form can lie above another if it is made at high pressure or temperature. DFT can also misrank two forms, as r²SCAN puts rutile above anatase, and hcp Co above bcc.", "The gap in r²SCAN is typically 20 to 30% too narrow, by our tests."], "caution": "Some of these results are doubtful; see the notes after them.", "values": {"host_band_gap_eV": 6.45, "stable_charges": [1, -1], "transition_levels": [{"charges": "+1/-1", "above_valence_band_eV": 5.07, "below_conduction_band_eV": 1.38}], "formation_energy_with_fermi_level_at_valence_band_top_eV": {"+1": -2.74, "0": 2.65, "-1": 7.39}, "formation_energy_with_fermi_level_in_mid_gap_eV": 0.48, "growth_for_these_energies": {"favours_the_defect": "most", "chemical_potentials_from_elements_at_0_K_eV": {"F": -4.9, "O": -4.53}, "in_equilibrium_with": ["the phases into which the crystal would decompose, in its place", "elemental Si", "solid SiO₂ from the Materials Project", "solid BaSi₂O₅ from the Materials Project", "solid BaF₂ from the Materials Project"]}, "capture_of_a_carrier": {"charge_before": -1, "captures": "hole", "zero_phonon_line_eV": 4.75, "relaxation_energy_eV": 1.35, "mean_phonon_energy_meV": 79, "huang_rhys_factor": 17.1, "classical_barrier_to_nonradiative_capture_eV": 2.13, "emission_peak_if_radiative_eV": 3.39, "emission_width_at_300_K_eV": 0.81}}, "structure": {"cell": {"a": 11.266, "c": 4.487}, "sites": [["Ba", "3e", 0.3343, 0, 0], ["Si", "1a", 0, 0, 0], ["Si", "2d", "1/3", "2/3", 0.9032], ["Si", "3f", 0.8188, 0, 0.5], ["Si", "6g", 0.1477, 0.6649, 0.4125], ["O", "3f", 0.5289, 0, 0.5], ["O", "6g", 0.0713, 0.1491, 0.7657], ["O", "6g", 0.1114, 0.7863, 0.33], ["O", "6g", 0.186, 0.6018, 0.1308], ["O", "6g", 0.2586, 0.7406, 0.6759]], "relaxed_in": "r²SCAN", "starting_structure": "a measured one from the Crystallography Open Database"}, "ground_state": {"method": "r²SCAN", "program": "our DFT code", "energy_above_hull_meV_per_atom": 30, "magnetic_order": "none"}, "notes_on_the_results": {"notes": ["Charges from +1 to −1 were calculated, in a supercell of 126 atoms whose images lie 11.3 Å apart. There, at one mean-value k-point, away from Γ, VASP relaxed 14 defect structures with PBEsol, and then, with r²SCAN, the best at each charge that the defect held. A relaxation stops, often at its first step in the second functional, once it is predicted to gain under 4 meV more in the first or 8 meV in the second, and that gain is counted. One that runs out of steps may have up to 50 meV left. The size correction (after Kumagai and Oba) uses a static permittivity of 8.3 to 9.2 by axis. Of three sites it is on the one that is lowest at a charge of +1, by 0.06 and 0.33 eV in PBEsol. Its other charges were started only there, and on another site its levels may differ. Of the five sites that O has, only three were calculated.", "Aligned by the mean electrostatic potential, HSE06's valence-band top lies 0.86 eV below r²SCAN's, and its conduction-band bottom 0.31 eV above r²SCAN's, whose gap is 5.29 eV with the supercell's settings. Unless it is said below, a deep level stays put while those edges move, so its depth changes by that edge's shift.", "The level (+1/−1) takes more than one electron at once (negative U), and there the charge 0 lies 0.32 eV higher.", "At a charge of +1, it has 1 Si at 1.66 Å, where O had 2 Si at 1.62 to 1.77 Å (of which 1 Si is now 2.16 Å away). At a charge of −1, it has 1 Si at 1.71 Å, where O had 2 Si at 1.62 to 1.77 Å (of which 1 Si is now 3.26 Å away), and lies 0.3 Å off the site, and one Si atom has moved 1.4 Å away from the defect's site.", "These energies put the crystal 30 meV per atom above its competing phases of other formulas, which is within the functional's error, so it is taken as level with them, which narrows the chemical potentials' range or fixes them.", "At a charge of −1 the defect can capture a hole from the valence-band top, which frees 4.75 eV. The atoms then move, by 2.6 amu^½ Å in mass-weighted distance, and give 1.35 eV to phonons, so the emission peaks at 3.39 eV. Of that relaxation, 0.30 eV is the correction for the cell's size, mostly for the ions' polarisation beyond it. The motion and its forces are only those within the cell. By the forces that set off that motion, the phonons' mean energy is 79 meV, and so the Huang–Rhys factor is 17. That makes the band 0.77 eV wide at half its height in the cold, and 0.81 eV at 300 K. The two states' parabolas cross 2.1 eV up, which is the classical barrier to capture without light. Any error in HSE06's gap passes into these energies. This capture is at the level (0/−1), 4.75 eV above the valence-band top and 1.71 eV below the conduction-band bottom. That isn't among the levels above, since the state at a charge of 0 misses being stable by 0.32 eV where it comes nearest. In that state, with one unpaired electron and 50% of the atoms' spin on one Si, it has 1 Si at 1.73 Å, where O had 2 Si at 1.62 to 1.77 Å (of which 1 Si is now 3.01 Å away), and lies 0.3 Å off the site, and one Si atom has moved 1.2 Å away from the defect's site. Stiff modes rule the phonons' mean energy, so the Huang–Rhys factor is a lower bound. The hole is taken from its band's edge, though by this method it first traps itself in this crystal, by 0.83 eV, which would lower the zero-phonon line by as much. In our tests in GaN, this method's emission peaks were 0.15 to 0.9 eV too low.", "F₂ and O₂ are taken as no richer than at 1000 K and 1 bar, and all else is at 0 K. With the Fermi level less than 2.74 eV above the valence-band top its energy is below zero, so it would form until it had pushed the Fermi level back.", "Only the nearest neighbours are listed, so longer bonds may be left out. HSE06 often makes so wide a gap too narrow, by a few tenths of an eV or, in the widest, by over 2 eV, so levels may lie further from one edge or both than is given, and one just inside the true gap may be missed. The edges' error also passes into the formation energies of charged states, and of those with a shallow or localised carrier.", "The remaining notes are on the crystal's structure and ground state.", "The crystal's relaxation began in space group P3 with 42 atoms in the primitive cell, and ended within 0.03 Å of the higher symmetry of space group P321.", "Another structure of this formula, one from the Materials Project in space group P-6c2, lies 21 meV per atom below the crystal."], "on_the_method": {"known_error": "Twenty donors' levels were 0.15 eV from measured ones on average, but the seven deeper than 0.1 eV were 0.4 off and the worst 1.4; formation energies were 0.5 eV off for Schottky and Frenkel pairs, nearly all in halides, and a like calculation of neutral oxygen vacancies was 0.8 eV off."}}, "run_times": {"this_property": ["Our DFT code, r²SCAN single point (42 atoms, 20 k-points): 67 s on 4 vCPUs (AMD EPYC 7R43).", "Our DFT code, HSE06 single point with band energies (42 atoms, 20 k-points, bands at 1 k-point): 3.0 min on 16 vCPUs (AMD EPYC).", "Our DFT code, r²SCAN single point with band energies (42 atoms, 45 k-points, bands at 4 k-points): 14 s on 16 vCPUs (AMD EPYC).", "Our DFT code, r²SCAN DFPT Γ-point phonons, permittivity and Born charges with their ground state (42 atoms, 20 k-points, further k-points of its own for the field's response): 2.5 min on 16 vCPUs (AMD EPYC).", "pydefect, finite-size charge corrections, 14 runs: 2 to 4 s each on 4 vCPUs, summing to 41 s.", "Its runs, timed or not, include those on the perfect crystal, and any on an element, but not those behind its hull of competing phases."]}}